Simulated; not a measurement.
{"material": "C2/m Ta₂Te₃(20-1) on P6/mmm La₁₀Si₈O₃(10-10)", "family": "joints between two conductors", "design": {"substrate": "La10Si8O3", "film": "Ta2Te3", "fit": 1}, "method": "One abrupt interface between two stoichiometric slabs in vacuum, at 0 K, with the film strained to the substrate. Indices are on the axes of each space group's standard setting. Each crystal was relaxed beforehand in r²SCAN+rVV10 in VASP. The learned potential PET-MAD ranked its faces and endings, and with D3 chose the arrangement, and but for magnetic metals and some other magnets set the film's thinning and inner displacements and each slab's far face, which DFT holds as they are. r²SCAN+rVV10 in our DFT code (PAW, 480 eV, dipole correction) relaxed up to 6 Å on each side of the interface, and the same atoms of each slab alone, for up to three pairs of endings. The values are those of the pair with the highest work of separation less the cost of its two cuts, which is the potential's less what the bare slabs gain in DFT.", "check_against_measurements": {"summary": "The works were compared with published values for 30 pairs. The 6 pairs of solid elements, whose values rest on estimated surface energies, were 0.27 J/m² off (root mean square), but the 24 of a metal on a carbide, nitride or boride, mostly measured as liquid drops and then raised by 28% (the median by which the solid metals' calculated surface energies exceed their liquids' measured surface tensions), were 1.3 J/m² too high on average, and their differences hardly beat predicting none (1.15 against 1.26 J/m²). The work functions of 41 faces, nearly all of elements, were 0.31 eV off, and 0.11 eV too low on average. Works between other compounds, and the distance, are unchecked. About a fifth of the library was added after this comparison: most of its magnets, ordered alloys and semimetals, every crystal of over 24 atoms, and those with Pr, Nd or a noble gas.", "properties": {"work of separation": {"bar": "missed, with an error in a change of 1.18 J/m², against a bar of 0.45 and 1.44 for predicting no change", "least_change_taken_as_resolved": "1.45 J/m²"}, "contact potential": {"bar": "missed, with an error in a change of 0.41 eV, against a bar of 0.30 and 0.82 for predicting no change", "least_change_taken_as_resolved": "0.45 eV"}}}, "warnings": ["Nothing tests whether the two crystals would react, or whether this interface could be grown. Other faces, endings or oxygen contents can give very different values."], "substrate": {"formula": "La10Si8O3", "space_group": "P6/mmm", "lattice_lengths_A": [10.943, 10.943, 4.663], "face": "(10-10)", "cells_in_the_ending": 1, "outer_planes_before_relaxing": "LaO, La at 0.8 Å, Si at 1.6 Å, La₂Si₂ at 2.7 Å", "bare_work_function_eV": 2.4}, "film": {"formula": "Ta2Te3", "space_group": "C2/m", "lattice_lengths_A": [14.65, 3.519, 12.299], "face": "(20-1)", "cells_in_the_ending": 1, "outer_planes_before_relaxing": "Te, Te₂ at 0.8 Å, Ta at 1.9 Å, Ta at 2.3 Å", "note": "The lattice lengths are the unstrained crystal's, and the bare levels the strained film's.", "bare_work_function_eV": 4.87}, "fit": "4 cells of Ta₂Te₃(20-1) on 3 of La₁₀Si₈O₃(10-10), with [132] along [1-213], in 153.1 Å² and 206 atoms; the film is strained by +3.8% and +2.0% in the plane and −2.2% along its normal", "values": {"work_of_separation_J_per_m2": 1.12, "shortest_distance_across_A": 2.96, "contact_potential_eV": 2.46}, "standard_errors": {}, "definitions": {"work_of_separation_J_per_m2": "The energy to part the interface into two relaxed slabs, with the film still strained.", "shortest_distance_across_A": "The shortest distance between an atom of the substrate and one of the film.", "contact_potential_eV": "The film's work function less the substrate's, on the bare faces that join."}, "search": ["the learned potential PET-MAD, with D3's dispersion, relaxed 32 placings of 3 pairs of endings, and has a work of separation of 1.19 J/m² for this one", "La₁₀Si₈O₃ ends, before relaxing and in one cell of its face, in LaO, La at 0.8 Å, Si at 1.6 Å, La₂Si₂ at 2.7 Å", "Ta₂Te₃ ends, before relaxing and in one cell of its face, in Te, Te₂ at 0.8 Å, Ta at 1.9 Å, Ta at 2.3 Å"], "other_endings": ["in the same DFT with La₁₀Si₈O₃ ending in La₂Si₂, Si at 1.2 Å, La at 2.0 Å, La₂O₂ at 2.7 Å, which ranks 0.08 J/m² behind: contact potential +1.88 eV and work of separation 1.07 J/m² (its joined cell's furthest atom, of La, moved 0.75 Å)", "in the same DFT with La₁₀Si₈O₃ ending in La₂Si₂O, La₂Si₂ at 2.0 Å, which ranks 0.39 J/m² behind: contact potential +1.88 eV and work of separation 0.77 J/m² (its joined cell's furthest atom, of O, moved 0.51 Å)"], "bonding": "shortest distance across 2.96 Å (Te–O, the film's atom first); contacts within 1.17 times their covalent radii and 0.7 Å of both atoms' shortest: Te–La 10.5 per nm² at 3.16–3.87 Å, Ta–La 0.7 per nm² at 3.83 Å", "structure": {"cell_A": [[4.663, 10.943, 0.0], [-13.988, 0.0, 0.0], [0.0, 0.0, 46.08]], "symbols": "La O La Si Si Si La La La La Si Si O La La Si Si Si La La La O O La Si Si Si La La La La Si Si O La La Si Si Si La La O La O La Si Si Si La La La La Si Si O La La Si Si Si La La La O O La Si Si Si La La La La Si Si O La La Si Si Si La La O La O La Si Si Si La La La La Si Si O La La Si Si Si La La La O O La Si Si Si La La La La Si Si O La La Si Si Si La La O Te Te Te Ta Ta Ta Ta Te Te Te Te Te Te Ta Ta Ta Ta Te Te Te Te Te Te Ta Ta Ta Ta Te Te Te Te Te Te Ta Ta Ta Ta Te Te Te Te Te Te Ta Ta Ta Ta Te Te Te Te Te Te Ta Ta Ta Ta Te Te Te Te Te Te Ta Ta Ta Ta Te Te Te Te Te Te Ta Ta Ta Ta Te Te Te", "substrate_atoms": 126, "positions_from_the_learned_potential_A": [[-6.99, 8.6, 6.78], [-9.32, 8.01, 6.95], [-9.32, 5.76, 7.56], [-11.66, 0.01, 8.48], [-6.99, 6.71, 9.32], [-6.99, 4.31, 9.19], [-9.33, 1.98, 9.35], [-9.32, 8.98, 9.51], [-9.32, 5.48, 11.38], [-7.0, 0.04, 11.5], [-6.99, 7.87, 11.43], [-6.99, 3.16, 11.32], [-9.33, 0.06, 11.51], [-9.33, 8.92, 13.38], [-9.33, 2.02, 13.38], [-6.99, 4.28, 13.45], [-6.99, 6.66, 13.45], [-6.99, 0.0, 14.55], [-9.33, 5.47, 15.37], [-6.99, 2.74, 16.13], [-6.99, 8.21, 16.13], [-9.33, 2.74, 16.13], [-9.33, 8.21, 16.13], [-9.33, 0.0, 16.89], [-6.99, 5.47, 17.71], [-6.99, 1.19, 18.81], [-6.99, 9.75, 18.81], [-9.33, 7.49, 18.88], [-9.33, 3.45, 18.88], [-9.33, 0.03, 20.95], [-6.99, 5.55, 20.74], [-6.98, 2.38, 20.85], [-6.99, 8.65, 20.99], [-9.34, 5.38, 20.56], [-9.33, 3.54, 22.7], [-9.34, 7.58, 23.03], [-7.0, 9.82, 23.13], [-6.93, 1.27, 22.94], [-7.0, 5.66, 23.67], [-0.04, 0.49, 24.96], [-6.91, 3.45, 25.55], [-9.36, 2.64, 24.82], [-2.33, 8.6, 6.78], [-4.66, 8.01, 6.95], [-4.66, 5.76, 7.56], [-7.0, 0.01, 8.48], [-2.33, 6.71, 9.32], [-2.33, 4.31, 9.19], [-4.66, 1.98, 9.35], [-4.66, 8.98, 9.51], [-4.66, 5.48, 11.38], [-2.33, 0.04, 11.5], [-2.33, 7.87, 11.43], [-2.33, 3.16, 11.32], [-4.66, 0.06, 11.51], [-4.66, 8.92, 13.38], [-4.66, 2.02, 13.38], [-2.33, 4.28, 13.45], [-2.33, 6.66, 13.45], [-2.33, 0.0, 14.55], [-4.66, 5.47, 15.37], [-2.33, 2.74, 16.13], [-2.33, 8.21, 16.13], [-4.66, 2.74, 16.13], [-4.66, 8.21, 16.13], [-4.66, 0.0, 16.89], [-2.33, 5.47, 17.71], [-2.33, 1.19, 18.81], [-2.33, 9.75, 18.81], [-4.66, 7.49, 18.88], [-4.66, 3.45, 18.88], [-4.65, 0.02, 20.97], [-2.32, 5.58, 20.75], [-2.33, 2.37, 20.85], [-2.32, 8.65, 21.0], [-4.65, 5.33, 20.55], [-4.62, 3.54, 22.74], [-4.67, 7.58, 23.13], [-2.33, 9.84, 23.11], [-2.32, 1.26, 22.96], [-2.33, 5.67, 23.66], [-9.31, 0.38, 24.87], [-2.34, 3.58, 25.68], [-4.6, 2.81, 25.06], [2.34, 8.6, 6.78], [0.01, 8.01, 6.95], [0.01, 5.76, 7.56], [-2.34, 0.01, 8.48], [2.34, 6.71, 9.32], [-11.65, 4.31, 9.19], [-0.0, 1.98, 9.35], [0.0, 8.98, 9.51], [0.0, 5.48, 11.38], [-11.66, 0.04, 11.5], [2.33, 7.87, 11.43], [-11.66, 3.16, 11.32], [-0.0, 0.06, 11.51], [0.0, 8.92, 13.38], [0.0, 2.02, 13.38], [-11.66, 4.28, 13.45], [2.33, 6.66, 13.45], [-11.66, 0.0, 14.55], [0.0, 5.47, 15.37], [-11.66, 2.74, 16.13], [2.33, 8.21, 16.13], [0.0, 2.74, 16.13], [0.0, 8.21, 16.13], [0.0, 0.0, 16.89], [-11.66, 5.47, 17.71], [-11.66, 1.19, 18.81], [2.33, 9.75, 18.81], [0.0, 7.49, 18.88], [0.0, 3.45, 18.88], [-0.01, 0.03, 20.96], [2.3, 5.58, 20.74], [-11.66, 2.37, 20.85], [2.31, 8.66, 21.0], [-0.01, 5.27, 20.45], [-0.02, 3.55, 22.74], [-0.01, 7.64, 23.39], [2.36, 9.84, 23.13], [-11.73, 1.25, 22.96], [2.28, 5.61, 23.63], [-4.59, 0.44, 24.99], [-11.65, 3.44, 25.58], [-0.11, 2.79, 25.02], [-1.64, 0.34, 39.3], [-0.23, 3.85, 38.58], [-1.0, 10.24, 38.47], [-3.6, 1.03, 37.43], [-0.36, 1.39, 37.04], [-2.73, 8.79, 36.72], [0.51, 9.17, 36.38], [2.55, 10.88, 35.34], [-0.54, 3.59, 35.18], [-1.43, 9.88, 34.51], [-2.53, 1.98, 32.12], [-3.42, 8.28, 31.42], [0.49, 9.22, 31.3], [2.56, 10.89, 30.18], [-1.3, 3.17, 29.93], [-1.29, 7.87, 29.52], [-0.31, 10.85, 29.2], [-2.93, 1.55, 28.09], [0.82, 2.43, 28.19], [0.12, 8.82, 27.23], [-3.97, 3.07, 39.3], [-2.56, 6.59, 38.58], [-8.0, 2.04, 38.47], [-5.94, 3.76, 37.43], [-2.7, 4.12, 37.04], [-9.73, 0.59, 36.72], [-6.48, 0.96, 36.38], [-4.44, 2.68, 35.34], [-2.87, 6.33, 35.18], [-8.42, 1.67, 34.51], [-4.86, 4.72, 32.12], [-10.34, 0.08, 31.45], [-6.47, 0.93, 31.33], [-4.43, 2.69, 30.21], [-3.49, 5.82, 29.91], [-3.53, 10.44, 29.55], [-7.23, 2.68, 29.33], [-5.2, 4.4, 28.14], [-1.24, 5.39, 28.09], [-6.95, 0.67, 27.3], [-6.3, 5.81, 39.3], [-4.9, 9.32, 38.58], [-10.33, 4.77, 38.47], [-8.27, 6.5, 37.43], [-5.03, 6.86, 37.04], [-12.06, 3.32, 36.72], [-8.82, 3.7, 36.38], [-6.77, 5.41, 35.34], [-5.2, 9.06, 35.18], [-10.76, 4.41, 34.51], [-7.19, 7.45, 32.12], [1.17, 2.76, 31.53], [-8.81, 3.71, 31.4], [-6.76, 5.45, 30.23], [-5.91, 8.58, 29.89], [-10.67, 2.32, 29.7], [-9.63, 5.51, 29.44], [-7.59, 7.09, 28.12], [-3.77, 8.01, 27.99], [-9.26, 3.48, 27.65], [-8.63, 8.54, 39.3], [-11.89, 1.12, 38.58], [1.33, 7.51, 38.47], [3.39, 9.23, 37.43], [-7.36, 9.59, 37.04], [-0.4, 6.06, 36.72], [-11.15, 6.43, 36.38], [-9.11, 8.15, 35.34], [-12.19, 0.86, 35.18], [0.9, 7.14, 34.51], [-9.52, 10.19, 32.12], [-1.03, 5.63, 31.45], [2.74, 6.52, 31.41], [-9.1, 8.22, 30.2], [-12.83, 0.23, 29.93], [1.16, 4.94, 29.65], [2.03, 8.16, 29.25], [4.07, 9.82, 28.05], [-6.01, 10.85, 28.03], [2.47, 6.11, 27.44]], "relaxed_positions_A": [[-6.99, 8.6, 6.78], [-9.32, 8.01, 6.95], [-9.32, 5.76, 7.56], [-11.66, 0.01, 8.48], [-6.99, 6.71, 9.32], [-6.99, 4.31, 9.19], [-9.33, 1.98, 9.35], [-9.32, 8.98, 9.51], [-9.32, 5.48, 11.38], [-7.0, 0.04, 11.5], [-6.99, 7.87, 11.43], [-6.99, 3.16, 11.32], [-9.33, 0.06, 11.51], [-9.33, 8.92, 13.38], [-9.33, 2.02, 13.38], [-6.99, 4.28, 13.45], [-6.99, 6.66, 13.45], [-6.99, 0.0, 14.55], [-9.33, 5.47, 15.37], [-6.99, 2.74, 16.13], [-6.99, 8.21, 16.13], [-9.33, 2.74, 16.13], [-9.33, 8.21, 16.13], [-9.33, 0.0, 16.89], [-6.99, 5.47, 17.71], [-6.99, 1.19, 18.81], [-6.99, 9.75, 18.81], [-9.33, 7.49, 18.88], [-9.33, 3.45, 18.88], [-9.33, 0.01, 20.95], [-6.98, 5.53, 20.79], [-6.98, 2.37, 20.85], [-7.0, 8.62, 20.96], [-9.33, 5.41, 20.46], [-9.32, 3.49, 22.71], [-9.32, 7.59, 23.1], [-7.0, 9.82, 23.1], [-6.93, 1.25, 22.94], [-6.99, 5.65, 23.68], [-0.02, 0.49, 24.95], [-6.92, 3.43, 25.59], [-9.34, 2.62, 24.85], [-2.33, 8.6, 6.78], [-4.66, 8.01, 6.95], [-4.66, 5.76, 7.56], [-7.0, 0.01, 8.48], [-2.33, 6.71, 9.32], [-2.33, 4.31, 9.19], [-4.66, 1.98, 9.35], [-4.66, 8.98, 9.51], [-4.66, 5.48, 11.38], [-2.33, 0.04, 11.5], [-2.33, 7.87, 11.43], [-2.33, 3.16, 11.32], [-4.66, 0.06, 11.51], [-4.66, 8.92, 13.38], [-4.66, 2.02, 13.38], [-2.33, 4.28, 13.45], [-2.33, 6.66, 13.45], [-2.33, 0.0, 14.55], [-4.66, 5.47, 15.37], [-2.33, 2.74, 16.13], [-2.33, 8.21, 16.13], [-4.66, 2.74, 16.13], [-4.66, 8.21, 16.13], [-4.66, 0.0, 16.89], [-2.33, 5.47, 17.71], [-2.33, 1.19, 18.81], [-2.33, 9.75, 18.81], [-4.66, 7.49, 18.88], [-4.66, 3.45, 18.88], [-4.64, -0.01, 20.97], [-2.31, 5.55, 20.82], [-2.34, 2.36, 20.86], [-2.32, 8.62, 20.97], [-4.64, 5.37, 20.44], [-4.63, 3.52, 22.76], [-4.67, 7.62, 23.2], [-2.31, 9.83, 23.08], [-2.32, 1.26, 22.97], [-2.32, 5.68, 23.71], [-9.31, 0.36, 24.86], [-2.33, 3.54, 25.7], [-4.62, 2.79, 25.07], [2.34, 8.6, 6.78], [0.01, 8.01, 6.95], [0.01, 5.76, 7.56], [-2.34, 0.01, 8.48], [2.34, 6.71, 9.32], [-11.65, 4.31, 9.19], [-0.0, 1.98, 9.35], [0.0, 8.98, 9.51], [0.0, 5.48, 11.38], [-11.66, 0.04, 11.5], [2.33, 7.87, 11.43], [-11.66, 3.16, 11.32], [-0.0, 0.06, 11.51], [0.0, 8.92, 13.38], [0.0, 2.02, 13.38], [-11.66, 4.28, 13.45], [2.33, 6.66, 13.45], [-11.66, 0.0, 14.55], [0.0, 5.47, 15.37], [-11.66, 2.74, 16.13], [2.33, 8.21, 16.13], [0.0, 2.74, 16.13], [0.0, 8.21, 16.13], [0.0, 0.0, 16.89], [-11.66, 5.47, 17.71], [-11.66, 1.19, 18.81], [2.33, 9.75, 18.81], [0.0, 7.49, 18.88], [0.0, 3.45, 18.88], [-0.01, 0.02, 20.95], [2.3, 5.55, 20.79], [-11.66, 2.36, 20.85], [2.33, 8.63, 20.98], [-0.01, 5.31, 20.36], [-0.02, 3.52, 22.75], [0.0, 7.64, 23.65], [2.36, 9.83, 23.11], [-11.71, 1.24, 22.96], [2.3, 5.62, 23.66], [-4.6, 0.45, 24.98], [-11.65, 3.44, 25.58], [-0.08, 2.8, 25.0], [-1.64, 0.36, 39.33], [-0.23, 3.87, 38.61], [-1.0, 10.27, 38.5], [-3.6, 1.05, 37.46], [-0.36, 1.41, 37.07], [-2.73, 8.82, 36.75], [0.51, 9.19, 36.41], [2.55, 10.9, 35.37], [-0.53, 3.61, 35.21], [-1.43, 9.9, 34.53], [-2.52, 2.0, 32.15], [-3.43, 8.28, 31.45], [0.43, 9.19, 31.32], [2.51, 10.88, 30.24], [-1.3, 3.18, 29.93], [-1.31, 7.85, 29.54], [-0.31, 10.85, 29.22], [-2.92, 1.55, 28.14], [0.82, 2.44, 28.2], [0.1, 8.81, 27.26], [-3.97, 3.09, 39.33], [-2.56, 6.61, 38.61], [-8.0, 2.06, 38.5], [-5.93, 3.78, 37.46], [-2.69, 4.14, 37.07], [-9.72, 0.61, 36.75], [-6.48, 0.98, 36.41], [-4.44, 2.7, 35.37], [-2.87, 6.35, 35.21], [-8.42, 1.7, 34.53], [-4.86, 4.74, 32.15], [-10.37, 0.08, 31.48], [-6.52, 0.93, 31.33], [-4.46, 2.7, 30.26], [-3.49, 5.84, 29.93], [-3.58, 10.43, 29.57], [-7.24, 2.7, 29.33], [-5.21, 4.44, 28.18], [-1.29, 5.39, 28.09], [-6.96, 0.67, 27.35], [-6.3, 5.83, 39.33], [-4.89, 9.35, 38.61], [-10.33, 4.79, 38.5], [-8.26, 6.52, 37.46], [-5.02, 6.88, 37.07], [-12.06, 3.34, 36.75], [-8.81, 3.72, 36.41], [-6.77, 5.43, 35.37], [-5.2, 9.09, 35.21], [-10.75, 4.43, 34.53], [-7.19, 7.48, 32.15], [1.15, 2.77, 31.53], [-8.86, 3.7, 31.4], [-6.79, 5.46, 30.26], [-5.9, 8.59, 29.92], [-10.67, 2.27, 29.7], [-9.64, 5.52, 29.44], [-7.57, 7.15, 28.16], [-3.77, 8.02, 28.0], [-9.28, 3.5, 27.68], [-8.63, 8.56, 39.33], [-11.89, 1.14, 38.61], [1.33, 7.53, 38.5], [3.39, 9.26, 37.46], [-7.36, 9.61, 37.07], [-0.4, 6.08, 36.75], [-11.14, 6.45, 36.41], [-9.1, 8.17, 35.37], [-12.19, 0.88, 35.21], [0.9, 7.17, 34.53], [-9.52, 10.21, 32.15], [-1.06, 5.61, 31.46], [2.71, 6.49, 31.41], [-9.12, 8.22, 30.24], [-12.82, 0.27, 29.96], [1.1, 4.97, 29.64], [2.03, 8.17, 29.27], [4.09, 9.87, 28.11], [-6.02, 10.84, 28.03], [2.46, 6.13, 27.46]], "largest_force_eV_per_A": 0.068}, "run_times": ["structure search with the learned potential PET-MAD and D3 (206 atoms): 317 s on 16 vCPUs (AMD EPYC).", "r²SCAN+rVV10 relaxation of a slab in our DFT code, 6 runs (80 to 206 atoms): 125 to 3,396 s each on 16 vCPUs (AMD EPYC, Intel Xeon).", "r²SCAN+rVV10 single point of a slab in our DFT code, 3 runs (206 atoms): 578 to 743 s each on 60 vCPUs (AMD EPYC, Intel Xeon).", "r²SCAN+rVV10 relaxation of a slab in our DFT code (126 atoms): 2,363 s on 16 vCPUs (Intel Xeon).", "r²SCAN+rVV10 single point of a slab in our DFT code (126 atoms): 500 s on 60 vCPUs (AMD EPYC).", "r²SCAN+rVV10 single point of a slab in our DFT code, 3 runs (80 to 126 atoms): 154 to 463 s each on 16 vCPUs (AMD EPYC, Intel Xeon).", "r²SCAN+rVV10 single point of a slab in our DFT code, with no result as it stopped with an error, 2 runs: 444 to 717 s each on 16 vCPUs (AMD EPYC, Intel Xeon)."]}